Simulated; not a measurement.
{"title": "Selective deposition: MoO₂Cl₂ [dichlorodioxomolybdenum] on a layer of the inhibitor BuPO₃H₂ [butylphosphonic acid] on bare Ru(0001)", "layer": {"each_molecule_binds_by": "BuPO₃H₂ → PC₄H₁₀O₃* + ½ H₂", "molecules_in_the_full_cell": 9, "molecules_per_nm2": 5.7, "note": "The layer is taken as given here, whether or not it would form and last at a process's temperature. Its groups differ in their H atoms, and by their shortest bonds the cell has 5 PC₄H₁₀O₃, 2 PC₄H₁₁O₃ and 2 PC₄H₉O₃."}, "notation": "A star marks what is bound to the surface, and an inhibitor's group is written as its formula in square brackets.", "series": [{"series": "Selective deposition: MoO₂Cl₂ [dichlorodioxomolybdenum] on a layer of BuPO₃H₂ [butylphosphonic acid] on each surface", "what_changes": "the surface"}, {"series": "Selective deposition: each precursor on a layer of BuPO₃H₂ [butylphosphonic acid] on bare Ru(0001)", "what_changes": "the precursor"}, {"series": "Selective deposition: MoO₂Cl₂ [dichlorodioxomolybdenum] on a layer of each inhibitor on bare Ru(0001)", "what_changes": "the inhibitor"}], "method": {"slab": "The slab was cut from the bulk crystal, with 4 atomic layers. The lowest 2 are held at the bulk's places. Its pattern was then repeated in a wider cell. Learned potentials proposed the layer's packing. For this record DFT relaxed all but the 50 held atoms of the slab's 262 (Ru₁₀₀P₉C₃₆H₉₀O₂₇), in a periodic cell of 13.49 by 13.49 Å at 120° (1.57 nm²) that is 32.5 Å high. Those atoms and that height are the full layer's.", "dft": "Plane-wave PAW DFT, with a cutoff of 540 eV (around which the plane waves fade out), a 2×2 mesh of k-points shifted from Γ by 0.5 and 0.5 of a step, Gaussian smearing of 0.2 eV and a dipole correction. Each gas is one molecule in a box, at the same cutoff. Structures were converged on r²SCAN+rVV10's own forces, to 0.05 eV/Å, or at worst 0.1, unless a doubt says otherwise, by our optimiser, in which a learned potential only chooses the next point. Each energy is then a single point with a search for lower electronic states, magnetic ones included. The values in optB88-vdW and rev-vdW-DF2 are such single points on r²SCAN+rVV10's structures, and not those methods' own minima or saddles.", "search": "The structures were proposed by the potential PET-MAD (PET-MAD-S 1.6, learned from r²SCAN without spin), with D3(BJ) added. For binding, the whole precursor was dropped on the layer from up to 40 starts, and the lowest were briefly annealed with the layer. A reaction's own start counts as bound too, unless the potential's way in to it has a hump that would hinder it. A lower start behind such a hump is noted, or listed as a reaction if it binds by over 1.8 eV. Each search's energies count from the lowest, in DFT, of a few forms of the layer alone, among them any lower one that it had itself made. These reactions were searched, unless a note says otherwise: the sort that is fastest on the clean face and up to two others, at the roomiest places that the layer leaves, and the likeliest of a few sorts of attack on the inhibitor. For each, the precursor was lowered into the layer from up to 40 starts, held with its bonds half made, and annealed. The lowest structures were climbed to saddles, or scanned along those bonds. Where the top was low, the precursor was also drawn back out by stages, to look for a higher point on its way in. DFT then converged the best path's top and its products, but didn't follow the path between them. A saddle has a negative curvature in DFT along the reacting bonds, and may have soft unstable motions besides. Where none was reached, the top is a structure that springs held, without the springs' energy, which can lie above or below the true saddle. Where the way in has a top too, the values are for the one whose free energy at 500 K is estimated to be higher, and each rate takes whichever is higher by its own method and temperature. One search or more was repeated with springs that keep the face's reacting atoms or the attacked inhibitor in place, as its first path had strayed. That can also bar a real path, such as one that pulls an atom out of the face. A second learned potential also annealed some of the best structures, and its structure is used where DFT found that clearly lower. A lower pose or path, or another reaction altogether, may exist.", "warnings": "The optimiser's points go through the program's interface for dynamics, which can warn of a trajectory's energy whenever the search jumps to an unrelated structure. A real change of electronic state at a given structure shows against its single point, and is then listed as a doubt.", "states": "All of these are r²SCAN+rVV10's, unless a key names another method. An atom's number is its place in the cell, and a bonded neighbour is any atom within about 1.3 times the sum of the covalent radii, which at a saddle can be a mere contact. Energies count from the surface before the step, with any arriving gas far away. Atoms' moments are Hirshfeld's. The dipole is the whole cell's, and is positive where its positive end is on top. The room above a site is the mean distance to the inhibitors' nearest heavy atom from points 1.5, 3 and 4.5 Å above it, each counted up to 6 Å. Positions are those of the precursor and the atoms that hold it, with the vacuum along +z.", "rates": "Rates are by transition-state theory, from each named method's energies on r²SCAN+rVV10's structures, with a value for each temperature. The spread is the range of the methods' logarithms. rev-vdW-DF2 and optB88-vdW are close kin, so their agreement shows little. Gases are ideal, with their translation, rigid rotation, symmetry number and spin. Vibrations from the clean face are r²SCAN+rVV10's harmonic ones for the same sort of state without the inhibitor, so they leave out any entropy that crowding takes. Estimated vibrations come from a rule of ours, which turns a gas's rigid motions into soft vibrations and is fitted to calculated ones, so their prefactors are only typical ones. On 919 calculated states, most of them outside that fit, it misses the free energy's thermal part by 12% on average (about 13-fold in a rate at 280 °C), and by far more with bulky ligands, so it's shifted to match a like calculated state where there is one. Every site is taken to cover 0.2 nm², to match the calculated one, to ignore its neighbours and to trap each molecule that strikes it while it's empty. Desorption follows from that by detailed balance. “At once” marks a constant over kT/h, about 10¹³ s⁻¹, where this theory fails and no spread is given. A reaction's rate is how fast an unreacted site is converted for good, if that were its only reaction. A product can fall back until its by-product leaves, or until a further step uses it up, which is assumed to take a second. Only the time that a site spends unreacted is counted, so a rate can exceed that step's. The rate includes the wait for a molecule, so it can't exceed the collisions, and methods that all reach that limit may still differ on the barrier. Tunnelling, other conformers and a weakly bound molecule's free gliding are left out, so the spread isn't the whole error. These are single steps on an ideal face, and not rates of growth."}, "known_errors": ["This method's transition states missed our check against measurements: r²SCAN+rVV10 put 18 of 19, mostly of small molecules on silicon and metals, lower against the gas than experiments do, and was off by 0.38 eV on average (76% of their mean size, or 3.7 decades in a rate at 250 °C), and rev-vdW-DF2 by 0.30 eV (59%). A second check judged r²SCAN+rVV10's mean errors by pass marks that we fixed beforehand. Its measurements are mostly of small molecules, and its desorptions mostly of weakly bound ones, near 200 K. The 55 free-energy barriers to desorption from metals were 22% off, mostly too high, which passes, but is no better than guessing one value for all (rev-vdW-DF2 was 30% off, mostly too low, and misses). Without Au and Ag r²SCAN+rVV10's error is 32%, which would miss. The 31 on bare oxides and graphite were 18% off, which passes (rev-vdW-DF2 was 29% off, and misses). The 20 prefactors of desorption were 1.5 decades off, mostly too high, which only just passes, but is no better than guessing one value for all. The 16 free-energy barriers to a first reaction on metals were 26% off, mostly too low, which misses (rev-vdW-DF2 was 26% off, mostly too low, and misses). The 14 free-energy barriers to a layer's decomposition on metals were 51% off, mostly too high, which misses, and is no better than guessing one value for all (rev-vdW-DF2 was 50% off, and misses). The worst was four times too high, in a perfect layer that left its fragments no free site, and 3 more layers gave no value. The 10 chances that a precursor reacts at a collision were 4.2 decades off, too high in 8, which misses, and is no better than guessing one value for all (rev-vdW-DF2 was 4.0 decades off, too high in 8, and misses). About half of those references are our estimates from the dose that saturates a face, whereas the calculation is for its best site. The 12 chances that H₂ or CH₄ reacts at a collision with a metal were 1.6 decades off, too high in 12, which passes (rev-vdW-DF2 was 1.0 decades off, too high in 10, and passes). The 43 full layers' densities were 27% off, which misses. On metals the outcome was right for 42 of 43 molecules that react on heating, and 18 of 27 that leave whole, which misses. Another 5 of its slowest cases hadn't ended. No rate was checked for a precursor of Mo, Ru or Hf, on a native oxide, or for any precursor on a layer.", "The layer is one packing in a small periodic cell, on an ideal slab, and a missing molecule repeats in every cell. A real layer has a range of gaps, and boundaries and dirt, and can spread aside to make room. A co-reactant can also change it, as by hydrolysing a silane's remaining ligands. So these numbers don't say whether a real film grows. No barrier in a layer has been checked against a measurement.", "Forty cases on layers were searched again, from another seed and with twice the effort. In r²SCAN+rVV10, 76 bound states moved by 0.06 eV on average (5% of the binding), and three were lower by 0.2 to 0.9 eV. 126 reactions' tops moved by 0.15 eV (13% of their mean distance from the gas's level): 12 were lower by 0.2 to 1.3 eV, and 14 higher by 0.2 to 1.0. So the fastest rate at 250 °C moved over a hundredfold on 17 of 75 faces. Both searches share their potentials and their rules for sites, and can miss the same path.", "Outside the rates, energies are electronic ones, extrapolated to no smearing, with no zero-point, thermal or entropy terms and no spin–orbit coupling. They hold for this slab and coverage, and the slab's size wasn't varied for this case.", "These are calculated steps on ideal slabs, and no forecast of whether or where a film grows, even where the methods agree. A rule that we built on such steps called 22 of 50 published cases of selective deposition rightly (44%), where always saying “no selectivity” gets 25."], "on_the_full_layer": {"the_layer_alone": {"room_above_the_roomiest_site_Å": 1.3, "work_function_eV": 2.73, "dipole_e_Å": 2.02}, "binding": {"doubts": ["Some of these results are doubtful; see the notes after them."], "value": {"quantity": "adsorption energy of the whole precursor, which is negative where it binds", "eV": {"r²SCAN+rVV10": -0.83, "optB88-vdW": -0.91, "rev-vdW-DF2": -0.75}, "agreement": "The slab's 3 methods with dispersion agree on the sign, and span 0.16 eV, or 19% of r²SCAN+rVV10's value."}, "held_by": "the charge that it has traded with the surface, with no bond or hydrogen bond, going by distances", "shortest_distances_Å": {"its O to an inhibitor's H": 2.4}, "height_of_its_Mo_above_the_undisturbed_layer's_highest_heavy_atom_Å": 1.3, "bader_charge_of_the_bound_molecule_e": -0.44, "notes_on_the_results": {"doubts": ["The bound precursor is partly or wholly an ion, with no bond to the face or the layer. Such ions repel, so this binding holds only for about one to a cell, and doesn't show that they would fill the sites. No hybrid checked that transfer of charge, which semilocal functionals tend to overstate.", "The search met a form of the layer that lies 0.36 eV below the one that it was given, and its energies count from that."]}}, "reactions": [{"sort": "scission of its Mo–Cl bond", "equation": "MoO₂Cl₂ → MoO₂Cl* + Cl*", "outcome": "DFT converged a saddle, which in the learned potential leads from the whole precursor to the products. The top of the way in is no saddle, but a structure with the whole precursor held where its way in between the inhibitors was hardest in the learned potential.", "doubts": ["Some of these results are doubtful; see the notes after them."], "values": [{"quantity": "energy of the saddle, from the layer and the gas apart", "eV": {"r²SCAN+rVV10": -0.39, "optB88-vdW": -0.26, "rev-vdW-DF2": -0.2}, "agreement": "The slab's 3 methods with dispersion agree on the sign, and span 0.19 eV, or 49% of r²SCAN+rVV10's value."}, {"quantity": "barrier, from the bound precursor to the saddle", "eV": {"r²SCAN+rVV10": 0.44, "optB88-vdW": 0.66, "rev-vdW-DF2": 0.54}, "agreement": "The slab's 3 methods with dispersion span 0.22 eV, or 50% of r²SCAN+rVV10's value."}, {"quantity": "reaction energy with all the products on the surface, from the layer and the gas apart", "eV": {"r²SCAN+rVV10": -0.52, "optB88-vdW": -0.38, "rev-vdW-DF2": -0.29}, "agreement": "The slab's 3 methods with dispersion agree on the sign, and span 0.23 eV, or 44% of r²SCAN+rVV10's value."}], "states": [{"state": "the top of the way in", "energy_eV": -0.47, "height_of_its_Mo_above_the_undisturbed_layer's_highest_heavy_atom_Å": 0.1}, {"state": "the reaction's top", "energy_eV": -0.39, "lengths_Å": {"Mo263–Cl267": 3.03, "Mo263–Ru98": 3.19, "Cl267–Ru93": 2.37}, "height_of_its_Mo_above_the_undisturbed_layer's_highest_heavy_atom_Å": -5.7, "other_changes_among_the_surface's_own_bonds": "H118–O162 formed, and H118–O124 parted", "bonded_neighbours_Å": {"Ru93": "Cl267 2.37, 9 Ru at 2.55 to 2.73", "Ru98": "O265 2.06, 9 Ru at 2.57 to 2.73, Mo263 3.19", "Mo263": "O265 1.74, O264 1.76, O125 1.95, Cl266 2.27, Ru98 3.19, Ru97 3.28", "Cl267": "Ru93 2.37, Ru92 2.38, Ru88 2.47"}, "bader_charges_e": {"Ru93": 0.07, "Ru98": 0.2, "Mo263": 2.31, "Cl267": -0.44}, "moments_muB": {"cell": 0.61, "Ru93": -0.01, "Ru98": -0.01, "Mo263": 0.57, "Cl267": 0.01}, "work_function_eV": 3.35, "dipole_e_Å": 1.49}, {"state": "the products on the surface", "energy_eV": -0.52, "lengths_Å": {"Mo263–Cl267": 3.63, "Mo263–Ru98": 3.35, "Cl267–Ru93": 2.35}, "height_of_its_Mo_above_the_undisturbed_layer's_highest_heavy_atom_Å": -5.5, "other_changes_among_the_surface's_own_bonds": "H118–O162 formed, and H118–O124 parted", "bonded_neighbours_Å": {"Ru93": "Cl267 2.35, 9 Ru at 2.53 to 2.71", "Ru98": "O265 2.04, 9 Ru at 2.58 to 2.73", "Mo263": "O264 1.73, O265 1.77, O125 1.97, O196 2.23, Cl266 2.39", "Cl267": "Ru93 2.35, Ru92 2.41, Ru88 2.45"}, "bader_charges_e": {"Ru93": 0.13, "Ru98": 0.23, "Mo263": 2.36, "Cl267": -0.45}, "moments_muB": {"cell": 0.86, "Ru93": 0.0, "Ru98": -0.02, "Mo263": 0.75, "Cl267": 0.0}, "work_function_eV": 3.71, "dipole_e_Å": 1.17}], "positions_Å": {"the reaction's top": "Ru88 4.03 5.48 12.24; Ru92 5.38 7.78 12.24; Ru93 2.72 7.78 12.27; Ru97 4.06 10.11 12.32; Ru98 1.33 10.10 12.31; O125 4.33 10.13 14.52; Mo263 2.60 9.53 15.19; O264 2.72 10.28 16.77; O265 1.16 10.07 14.36; Cl266 1.95 7.58 16.16; Cl267 4.06 7.11 14.10"}, "notes_on_the_results": {"doubts": ["The search met a form of the layer that lies 0.36 eV below the one that it was given, and its energies count from that.", "The search moved inhibitors by up to 1.6 Å across the face, and the energies include that. No barrier to those moves was calculated, so the layer may block more than this shows.", "In the reaction's top, 1 of the layer's groups had risen over 1.5 Å from the face. Its energy includes that, but no barrier to it was calculated.", "In the products on the surface, 1 of the layer's groups had risen over 1.5 Å from the face. Its energy includes that, but no barrier to it was calculated."]}}, {"sort": "scission of its Mo–O bond", "equation": "MoO₂Cl₂ → MoOCl₂* + O*"}, {"sort": "an attack at the inhibitor's own O–H, with the precursor bonding to that group's free O", "equation": "[C₄H₁₀O₃P]H* + MoO₂Cl₂ → [C₄H₁₀O₃P]MoOCl₂(OH)*"}], "rates": {"celsius": [250, 400, 550], "gas_pressure_Pa": 10, "log10_collisions_with_a_site_per_second": [4.2, 4.2, 4.1], "the_whole_molecule": {"vibrations": "estimated", "entropy_of_adsorption_J_per_mol_K_at_400_C_and_1_bar": -163, "desorption": {"log10_prefactor_per_second_at_400_C": 16.4, "arrhenius_activation_energy_eV_at_400_C": {"r²SCAN+rVV10": 0.79, "rev-vdW-DF2": 0.71, "optB88-vdW": 0.88}, "log10_rate_constant_per_second": {"r²SCAN+rVV10": [8.8, 10.5, 11.6], "rev-vdW-DF2": [9.5, 11.1, 12.1], "optB88-vdW": [7.9, 9.9, 11.0], "spread": [1.6, 1.2, 1.1]}}, "log10_share_of_sites_taken_if_it_did_not_react": {"r²SCAN+rVV10": [-4.5, -6.3, -7.4], "rev-vdW-DF2": [-5.3, -7.0, -7.9], "optB88-vdW": [-3.7, -5.7, -6.9], "spread": [1.6, 1.3, 1.0]}}, "reactions": [{"equation": "MoO₂Cl₂ → MoO₂Cl* + Cl*", "note": "By r²SCAN+rVV10 at 250 °C its product mostly falls back, so its rate rests on the assumed further step, and would be higher if that is quicker.", "vibrations": "from the clean face and estimated", "over_its_transition_state_from_the_bound_molecule": {"log10_prefactor_per_second_at_400_C": 12.3, "arrhenius_activation_energy_eV_at_400_C": {"r²SCAN+rVV10": 0.59, "rev-vdW-DF2": 0.69, "optB88-vdW": 0.81}, "log10_rate_constant_per_second": {"r²SCAN+rVV10": [6.6, 7.9, 8.7], "rev-vdW-DF2": [5.6, 7.1, 8.0], "optB88-vdW": [4.5, 6.2, 7.3], "spread": [2.1, 1.7, 1.4]}}, "log10_reverse_rate_constant_per_second": {"r²SCAN+rVV10": [11.4, 11.8, 12.1], "rev-vdW-DF2": [11.8, 12.1, 12.3], "optB88-vdW": [11.4, 11.8, 12.1], "spread": [0.4, 0.3, 0.2]}, "log10_rate_of_first_reaching_its_product_per_site_per_second": {"r²SCAN+rVV10": [2.1, 1.5, 1.2], "rev-vdW-DF2": [0.3, 0.1, 0.1], "optB88-vdW": [0.8, 0.5, 0.4], "spread": [1.8, 1.4, 1.1]}, "log10_rate_per_site_per_second_if_it_were_the_only_reaction": {"r²SCAN+rVV10": [-9.4, -10.3, -10.9], "rev-vdW-DF2": [-11.6, -12.0, -12.3], "optB88-vdW": [-10.7, -11.3, -11.7], "spread": [2.2, 1.7, 1.4]}}, {"equation": "MoO₂Cl₂ → MoOCl₂* + O*"}, {"equation": "[C₄H₁₀O₃P]H* + MoO₂Cl₂ → [C₄H₁₀O₃P]MoOCl₂(OH)*, where the inhibitor's group is in square brackets", "note": "By r²SCAN+rVV10 at 250 °C its product mostly falls back, so its rate rests on the assumed further step, and would be higher if that is quicker.", "vibrations": "estimated", "over_its_transition_state_from_the_bound_molecule": {"log10_prefactor_per_second_at_400_C": 12.3, "log10_rate_constant_per_second": {"r²SCAN+rVV10": [-1.4, 1.6, 3.6], "rev-vdW-DF2": [-0.2, 2.6, 4.3], "optB88-vdW": [-0.6, 2.2, 4.1], "spread": [1.2, 1.0, 0.7]}}, "log10_rate_per_site_per_second_if_it_were_the_only_reaction": {"r²SCAN+rVV10": [-15.4, -15.0, -14.7], "rev-vdW-DF2": [-14.7, -14.4, -14.3], "optB88-vdW": [-13.5, -13.5, -13.5], "spread": [1.9, 1.5, 1.2]}}]}}, "on_the_layer_with_one_molecule_missing": {"the_layer_alone": {"room_above_the_roomiest_site_Å": 2.6, "work_function_eV": 2.72, "dipole_e_Å": 2.04}, "binding": {"value": {"quantity": "adsorption energy of the whole precursor, which is negative where it binds", "eV": {"r²SCAN+rVV10": -2.64, "optB88-vdW": -2.06, "rev-vdW-DF2": -1.94}, "agreement": "The slab's 3 methods with dispersion agree on the sign, and span 0.70 eV, or 27% of r²SCAN+rVV10's value."}, "held_by": "bonding of its O to the face's Ru, bonding of its Mo to an inhibitor's O, bonding of its Cl to the face's Ru, bonding of its Mo to the face's Ru and hydrogen bonding of its O to an inhibitor's H", "shortest_distances_Å": {"its Mo to an inhibitor's O": 2.21, "its O to the face's Ru": 1.98}, "height_of_its_Mo_above_the_undisturbed_layer's_highest_heavy_atom_Å": -5.9, "bader_charge_of_the_bound_molecule_e": -0.72, "notes_on_the_results": {"doubts": ["The search met a form of the layer that lies 0.59 eV below the one that it was given, and its energies count from that."]}}, "reactions": [{"sort": "scission of its Mo–Cl bond", "equation": "MoO₂Cl₂ → MoO₂Cl* + Cl*"}], "not_searched": ["No further reaction was searched, since in the learned potential the precursor reacts freely with the face itself."], "rates": {"celsius": [250, 400, 550], "gas_pressure_Pa": 10, "log10_collisions_with_a_site_per_second": [4.2, 4.2, 4.1], "the_whole_molecule": {"vibrations": "estimated", "entropy_of_adsorption_J_per_mol_K_at_400_C_and_1_bar": -181, "desorption": {"log10_prefactor_per_second_at_400_C": 17.4, "arrhenius_activation_energy_eV_at_400_C": {"r²SCAN+rVV10": 2.56, "rev-vdW-DF2": 1.86, "optB88-vdW": 1.98}, "log10_rate_constant_per_second": {"r²SCAN+rVV10": [-7.3, -1.8, 1.7], "rev-vdW-DF2": [-0.5, 3.5, 6.0], "optB88-vdW": [-1.7, 2.6, 5.3], "spread": [6.8, 5.3, 4.3]}}, "log10_share_of_sites_taken_if_it_did_not_react": {"r²SCAN+rVV10": [0.0, 0.0, 0.0], "rev-vdW-DF2": [0.0, -0.1, -1.9], "optB88-vdW": [0.0, 0.0, -1.2], "spread": [0.0, 0.1, 1.9]}}, "reactions": [{"equation": "MoO₂Cl₂ → MoO₂Cl* + Cl*"}]}}, "run_times": ["annealing of the layer with the learned potential PET-MAD and D3(BJ), 2 runs (244 to 262 atoms): 2,007 to 5,345 s each on 16 vCPUs (AMD EPYC).", "search for the precursor's poses on the layer with the learned potential PET-MAD and D3(BJ), 2 runs (249 to 267 atoms): 988 to 1,761 s each on 16 vCPUs (AMD EPYC).", "search for the precursor's reaction in the layer with the learned potential PET-MAD and D3(BJ), 5 runs (249 to 267 atoms): 7,269 to 13,896 s each on 16 vCPUs (AMD EPYC).", "r²SCAN+rVV10 relaxation of a molecule in the DFT code, with the learned potential PET-MAD choosing the steps (5 atoms): 22 s on 8 vCPUs (AMD EPYC).", "r²SCAN+rVV10 single point of a molecule in the DFT code, with a search for lower electronic states (5 atoms): 33 s on 8 vCPUs (AMD EPYC).", "r²SCAN+rVV10 relaxation, with the learned potential PET-MAD choosing the steps, 16 runs (249 to 267 atoms): 152 to 3,313 s each on 32 vCPUs (AMD EPYC, Intel Xeon).", "anneals by molecular dynamics, and relaxations with a learned potential, and not DFT, 10 runs (249 to 267 atoms): 167 to 301 s each on one shared H100.", "r²SCAN+rVV10 single point, with a search for lower electronic states, 23 runs (244 to 267 atoms): 1,210 to 7,328 s each on 32 vCPUs (AMD EPYC, Intel Xeon).", "r²SCAN+rVV10 relaxation, with the learned potential PET-MAD choosing the steps, 6 runs (244 to 262 atoms): 122 to 4,039 s each on 16 vCPUs (AMD EPYC, Intel Xeon).", "r²SCAN+rVV10 search for a saddle in the DFT code, with the learned potential PET-MAD choosing the steps, 9 runs (249 to 267 atoms): 306 to 14,127 s each on 32 vCPUs (AMD EPYC, Intel Xeon).", "r²SCAN+rVV10 held relaxation, with the learned potential PET-MAD choosing the steps, 3 runs (267 atoms): 607 to 1,465 s each on 32 vCPUs (AMD EPYC, Intel Xeon).", "rev-vdW-DF2 single point, with a search for lower electronic states, 13 runs (249 to 267 atoms): 476 to 2,807 s each on 32 vCPUs (AMD EPYC, Intel Xeon).", "optB88-vdW single point, with a search for lower electronic states, 13 runs (249 to 267 atoms): 414 to 1,759 s each on 32 vCPUs (AMD EPYC, Intel Xeon).", "rev-vdW-DF2 single point of a molecule in the DFT code, with a search for lower electronic states (5 atoms): 16 s on 8 vCPUs (AMD EPYC).", "optB88-vdW single point of a molecule in the DFT code, with a search for lower electronic states (5 atoms): 15 s on 8 vCPUs (AMD EPYC).", "a run of the DFT code that needed more memory (244 atoms): 1,344 s on 16 vCPUs (AMD EPYC).", "rev-vdW-DF2 single point, with a search for lower electronic states (244 atoms): 1,629 s on 16 vCPUs (AMD EPYC).", "optB88-vdW single point, with a search for lower electronic states (244 atoms): 2,194 s on 16 vCPUs (Intel Xeon)."]}